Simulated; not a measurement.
{"formula": "La4Pd3Au5", "space_group": "Pm", "property": "Mössbauer parameters", "of": {"nucleus": "197Au"}, "method": {"name": "r²SCAN", "program": "dft", "known_error": "Those of linear gold(I) were 11 to 38% too small, and those of square-planar gold(III) up to 1.9 mm/s off, most of all where the measured one is near zero."}, "notes": ["Spin–orbit coupling is left out, which can move the gradients at and beside Au. In our tests it moved some heavy elements' by next to nothing, and Bi's in Bi₂Se₃ by over half.", "Where the asymmetry is near 1, the signs and Vzz's axis say little.", "The line was fitted to shifts from −1.47 to +2.45 mm/s, so one outside that range may be further off."], "caution": "The crystal's structure or ground state is in some doubt; see the notes after the results.", "structure": {"cell": {"a": 7.457, "b": 4.208, "c": 8.764, "beta": 89.73}, "sites": [["La", "1a", 0, 0, 0], ["La", "1a", 0.4888, 0, 0.1049], ["La", "1b", 0.1084, 0.5, 0.6067], ["La", "1b", 0.6053, 0.5, 0.5123], ["Pd", "1a", 0.3143, 0, 0.4251], ["Pd", "1a", 0.8146, 0, 0.689], ["Pd", "1b", 0.2882, 0.5, 0.9232], ["Au", "1a", 0.4107, 0, 0.7362], ["Au", "1a", 0.9182, 0, 0.381], ["Au", "1b", 0.195, 0.5, 0.2351], ["Au", "1b", 0.6898, 0.5, 0.8743], ["Au", "1b", 0.7873, 0.5, 0.1923]], "relaxed_in": "r²SCAN", "starting_structure": "a guess, made by putting other elements into another crystal's structure, and relaxing or resizing it with learned potentials"}, "values": {"sites": {"Au1": {"isomer_shift_mm_per_s": null, "quadrupole_splitting_mm_per_s": -1.35, "Vzz_1e21_V_per_m2": -12.6, "asymmetry": 0.26, "Vzz_axis": "along c"}, "Au2": {"isomer_shift_mm_per_s": null, "quadrupole_splitting_mm_per_s": -1.62, "Vzz_1e21_V_per_m2": -14.8, "asymmetry": 0.44, "Vzz_axis": "along c"}, "Au3": {"isomer_shift_mm_per_s": null, "quadrupole_splitting_mm_per_s": -1.7, "Vzz_1e21_V_per_m2": -15.8, "asymmetry": 0.31, "Vzz_axis": "along c"}, "Au4": {"isomer_shift_mm_per_s": null, "quadrupole_splitting_mm_per_s": -0.79, "Vzz_1e21_V_per_m2": -7.3, "asymmetry": 0.38, "Vzz_axis": "at 52° to its shortest bond (to Pd)"}, "Au5": {"isomer_shift_mm_per_s": null, "quadrupole_splitting_mm_per_s": 2.97, "Vzz_1e21_V_per_m2": 25.3, "asymmetry": 0.83, "Vzz_axis": "at 88° to its shortest bond (to Au)"}}}, "ground_state": {"method": "r²SCAN", "program": "dft", "energy_above_hull_meV_per_atom": 15, "magnetic_order": "none"}, "notes_on_the_results": {"notes": ["The parameters are for atoms at rest. Velocities are for the γ ray of 77.3 keV. The splitting has the sign of eQVzz, for the ground level's tabulated quadrupole moment Q of +547 mb (Stone, IAEA, INDC(NDS)-0833, 2021). A site's number counts its element's sites in the structure's order.", "At Au1 the isomer shift comes out as +4.79 mm/s.", "At Au2 the isomer shift comes out as +4.28 mm/s.", "At Au3 the isomer shift comes out as +4.63 mm/s.", "At Au4 the isomer shift comes out as +4.53 mm/s.", "At Au5 the isomer shift comes out as +6.25 mm/s.", "By Löwdin's projections in the DFT code, Au2's d orbitals hold 9.67 electrons, and dxy + dx²−y² − (dxz + dyz)/2 − dz² is +0.01, with z along the axis of Vzz; Au3's d orbitals hold 9.66 electrons, and dxy + dx²−y² − (dxz + dyz)/2 − dz² is +0.01, with z along the axis of Vzz; Au5's d orbitals hold 9.62 electrons, and dxy + dx²−y² − (dxz + dyz)/2 − dz² is +0.02, with z along the axis of Vzz. These counts move charge from anions to cations, so they compare only between sites with like neighbours, and to about 0.03 electron. A positive imbalance makes Vzz more positive, but uneven p orbitals, which aren't counted, often outweigh it.", "The isomer shift is against a source in Pt, from the density at the nucleus by a straight line that is fitted to the measured shifts of 12 sites. It misses those by nearly a fifth of their range, so the shift isn't given as a value.", "The remaining notes are on the crystal's structure and ground state.", "The crystal's relaxation moved far from the starting structure."]}, "run_times": {"this_property": ["r²SCAN single point with electric field gradients (12 atoms, 660 k-points): 57 s on 16 vCPUs (Intel Xeon).", "r²SCAN single point with electric field gradients on a coarser k-mesh as a check (12 atoms, 320 k-points): 2.3 min on 4 vCPUs (Intel Xeon).", "r²SCAN single point (12 atoms, 320 k-points): 44 s on 16 vCPUs (AMD EPYC).", "Together these used 36 vCPU-minutes."]}}